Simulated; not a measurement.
{"formula": "BiZrS2", "space_group": "R-3m", "property": "optical response and colour of a metal", "method": {"name": "r²SCAN", "program": "dft", "known_error": "In our tests on 21 metals, its reflectance near 633 nm missed the measured one by 4 percentage points in the median, but by 19 to 28 in copper, TiN and AuAl₂, and in an earlier test by 38 in VN."}, "notes": ["The spectrum is that of independent particles, without local fields or spin–orbit coupling. The free electrons' damping isn't calculated, but taken as 0.1 eV. The transitions between bands are smeared by 0.1 eV, and their lifetimes, which would smooth peaks and dips, are left out.", "A reflectance is a flat surface's at normal incidence, and the colour is that of its mirror reflection in daylight. They and ε are means over polarisations. The film is free-standing and has that mean ε, and the sunlight is AM1.5G. The sphere is far smaller than the wavelength, and a value for a range is a mean over photon energy. The dip is the lowest clear local minimum from 390 to 750 nm, and its place is only rough.", "The lowest plasmon is taken as the first energy at which ε₁ rises through zero with an ε₂ under 2, or under 5 if that zero is sharp. The strongest peak of energy loss can lie far higher. Over 8 eV ε₁ often grazes zero, so the plasmon can be many eV wide, and another zero could have counted. Its energy hasn't been tested against measurement."], "structure": {"cell": {"a": 3.582, "c": 26.416}, "sites": [["Bi", "3a", 0, 0, 0], ["Zr", "3b", 0, 0, 0.5], ["S", "6c", 0, 0, 0.1084]], "relaxed_in": "r²SCAN", "starting_structure": "a calculated one from the Alexandria database"}, "values": {"unscreened_plasma_energy_of_free_electrons_eV": 5.33, "least_unscreened_plasma_energy_over_polarisations_eV": 4.3, "polarisation_of_plasmon_and_onset": "across c", "lowest_plasmon_eV": 8.17, "interband_onset_eV": null, "reflectance_percent": {"450 nm": 42, "550 nm": 33, "633 nm": 36, "650 nm": 41}, "permittivity_at_633_nm": {"ε1": -0.64, "ε2": 5.6}, "dip_in_reflectance": {"wavelength_nm": 520, "reflectance_percent": 32}, "interband_ε2": {"0.5 eV": 23, "0.75 eV": 26, "1 eV": 13, "1.25 eV": 9.6, "1.5 eV": 6.2, "2 eV": 5.4, "3 eV": 6.3, "5 eV": 6.7}, "plasmonic_quality_−ε1/ε2_at_633_nm": 0.12, "colour_CIELAB": {"L*": 64, "a*": 7, "b*": -9, "C*": 12}, "sunlight_absorbed_by_an_opaque_piece_percent": 43, "daylight_through_a_10_nm_film_percent": 51, "width_of_hyperbolic_range_eV": 0.0, "absorption_of_a_small_sphere_in_water_um2_per_um3": {"400 to 700 nm": 25, "700 to 1350 nm": 9.7}, "mean_interband_ε2_from_800_to_2500_nm": 15}, "ground_state": {"method": "r²SCAN", "program": "dft", "energy_above_hull_meV_per_atom": 122, "magnetic_order": "none"}, "notes_on_the_results": {"notes": ["The free electrons' plasma energy is 5.33 eV (5.8 across c and 4.3 along c). The plasmon is given for light polarised across c, where the crystal conducts best. That polarisation's ε₁ first rises through zero at 2.08 eV, but with an ε₂ of 7.0 that is too damped to count as a plasmon. The lowest zero that is sharp, or has little loss, is the plasmon at 8.17 eV.", "Up to 8 eV, the mean ε₂ of the transitions between bands has local peaks of 9.5 at 2.6 eV and 7.5 at 5.3 eV. For light polarised across c, the ε₂ of the transitions between bands is already over 1 at 0.3 eV, the lowest energy that is looked at, so no onset is given. A clear window, in which it stays under 1 just above the plasmon, is looked for only where the plasmon lies under 5 eV.", "At 633 nm, by axis, ε is −1.6 + 5.5i across c and 1.3 + 5.7i along c. Depending on the polarisation, it reflects 40% across c and 29% along c, a contrast of 12 points by the unrounded values.", "Between 0.5 and 5 eV, a small sphere of it in water absorbs with its most prominent peak at 1.86 eV, where its cross-section for each volume is 34 μm² per μm³ and ε is −3.6 + 5.0i for the polarisation that absorbs most. By 5 eV that cross-section has risen further, to 47. The sphere's plasmon needs ε₁ near −3.5 and a small ε₂.", "From 2.59 eV to 4.26 eV, ε₁ is negative for one polarisation and positive for another, and that is the widest of several such stretches. But to count as hyperbolic it has to be larger in size than ε₂ in both, and no such range is 0.05 eV wide. Within that stretch it comes nearest at 2.96 eV, where ε is −4.0 + 7.6i across c and 6.9 + 4.8i along c."]}, "run_times": {"this_property": ["r²SCAN single point with independent-particle optics (4 atoms, 722 k-points, 361-point k-mesh for the optics, 54 bands, k·p interpolation between the k-points): 28 s on 4 vCPUs (AMD EPYC)."]}}